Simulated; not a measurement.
{"formula": "LiAlSe2", "space_group": "Pna2_1", "property": "shifts of the vibrations at Γ with pressure", "method": {"name": "harmonic modes at Γ, from force constants by perturbation theory in r²SCAN, in cells with 2% less and more volume, with the shape and atoms relaxed", "program": "The DFT code, with our own scripts for the modes and their slopes", "known_error": "In our tests on 14 insulators without moments, half of 62 measured slopes, all under 10 cm⁻¹ per GPa, were met within 0.4, and nine in ten within 1.1."}, "notes": ["A Grüneisen parameter is −d ln ν/d ln V, and a slope is that times the frequency over the bulk modulus, both at zero pressure and 0 K.", "In our tests, two codes' Grüneisen parameters differed by up to 0.15 for lines above 170 cm⁻¹, and mostly by up to 0.4 for those from 90 to 150, and none under 90 was compared. For a line near 90 cm⁻¹ that pressure softens fast, they were −5.9 and −4.4.", "Polar modes are taken at their transverse frequencies.", "The remaining notes are on the crystal's structure and ground state.", "The gap in r²SCAN is typically 20 to 30% too narrow, by our tests."], "structure": {"cell": {"a": 6.855, "b": 8.284, "c": 6.563}, "sites": [["Li", "4a", 0.0865, 0.1221, 0], ["Al", "4a", 0.0733, 0.626, 0.0037], ["Se", "4a", 0.0644, 0.616, 0.3692], ["Se", "4a", 0.0943, 0.1369, 0.39]], "relaxed_in": "r²SCAN", "starting_structure": "a measured one from the Crystallography Open Database"}, "values": {"highest_mode_slope_cm-1_per_GPa": 6.1, "highest_mode_gruneisen_parameter": 0.63, "least_gruneisen_parameter_of_modes_from_50_cm-1": -0.7, "modes": [{"frequency_cm-1": 60, "symmetry": "A2", "allowed_in": "Raman", "gruneisen_parameter": -0.6, "slope_cm-1_per_GPa": -0.9, "kinetic_energy_and_motion": "Se 87%"}, {"frequency_cm-1": 64, "symmetry": "B1", "allowed_in": "Raman and infrared", "gruneisen_parameter": -0.6, "slope_cm-1_per_GPa": -0.9, "kinetic_energy_and_motion": "Se 87%"}, {"frequency_cm-1": 65, "symmetry": "A1", "allowed_in": "Raman and infrared", "gruneisen_parameter": -0.7, "slope_cm-1_per_GPa": -1.1, "kinetic_energy_and_motion": "Se 87%"}, {"frequency_cm-1": 77, "symmetry": "A1", "allowed_in": "Raman and infrared", "gruneisen_parameter": -0.3, "slope_cm-1_per_GPa": -0.6, "kinetic_energy_and_motion": "Se 91%"}, {"frequency_cm-1": 85, "symmetry": "A2", "allowed_in": "Raman", "gruneisen_parameter": 0.2, "slope_cm-1_per_GPa": 0.3, "kinetic_energy_and_motion": "Se 87%"}, {"frequency_cm-1": 91, "symmetry": "B2", "allowed_in": "Raman and infrared", "gruneisen_parameter": 0.2, "slope_cm-1_per_GPa": 0.5, "kinetic_energy_and_motion": "Se 90%"}, {"frequency_cm-1": 92, "symmetry": "B1", "allowed_in": "Raman and infrared", "gruneisen_parameter": 0.2, "slope_cm-1_per_GPa": 0.4, "kinetic_energy_and_motion": "Se 87%"}, {"frequency_cm-1": 100, "symmetry": "A2", "allowed_in": "Raman", "gruneisen_parameter": -0.1, "slope_cm-1_per_GPa": -0.2, "kinetic_energy_and_motion": "Se 85%"}, {"frequency_cm-1": 103, "symmetry": "A2", "allowed_in": "Raman", "gruneisen_parameter": 0.7, "slope_cm-1_per_GPa": 1.9, "kinetic_energy_and_motion": "Se 90%"}, {"frequency_cm-1": 106, "symmetry": "A1", "allowed_in": "Raman and infrared", "gruneisen_parameter": -0.2, "slope_cm-1_per_GPa": -0.7, "kinetic_energy_and_motion": "Se 79%, Al 18%"}, {"frequency_cm-1": 109, "symmetry": "B2", "allowed_in": "Raman and infrared", "gruneisen_parameter": 0.8, "slope_cm-1_per_GPa": 2.3, "kinetic_energy_and_motion": "Se 94%"}, {"frequency_cm-1": 116, "symmetry": "B1", "allowed_in": "Raman and infrared", "gruneisen_parameter": 0.1, "slope_cm-1_per_GPa": 0.3, "kinetic_energy_and_motion": "Se 84%"}, {"frequency_cm-1": 129, "symmetry": "B2", "allowed_in": "Raman and infrared", "gruneisen_parameter": 0.3, "slope_cm-1_per_GPa": 1.1, "kinetic_energy_and_motion": "Se 89%"}, {"frequency_cm-1": 134, "symmetry": "A1", "allowed_in": "Raman and infrared", "gruneisen_parameter": -0.2, "slope_cm-1_per_GPa": -0.8, "kinetic_energy_and_motion": "Se 79%, Al 19%"}, {"frequency_cm-1": 135, "symmetry": "B1", "allowed_in": "Raman and infrared", "gruneisen_parameter": 0.5, "slope_cm-1_per_GPa": 1.8, "kinetic_energy_and_motion": "Se 89%"}, {"frequency_cm-1": 141, "symmetry": "B2", "allowed_in": "Raman and infrared", "gruneisen_parameter": -0.2, "slope_cm-1_per_GPa": -0.7, "kinetic_energy_and_motion": "Se 80%, Al 19%"}, {"frequency_cm-1": 144, "symmetry": "A2", "allowed_in": "Raman", "gruneisen_parameter": 0.1, "slope_cm-1_per_GPa": 0.3, "kinetic_energy_and_motion": "Se 84%"}, {"frequency_cm-1": 165, "symmetry": "A1", "allowed_in": "Raman and infrared", "gruneisen_parameter": 1.0, "slope_cm-1_per_GPa": 4.2, "kinetic_energy_and_motion": "Se 100%"}, {"frequency_cm-1": 184, "symmetry": "A2", "allowed_in": "Raman", "gruneisen_parameter": 0.55, "slope_cm-1_per_GPa": 2.5, "kinetic_energy_and_motion": "Se 94%"}, {"frequency_cm-1": 197, "symmetry": "B1", "allowed_in": "Raman and infrared", "gruneisen_parameter": 0.57, "slope_cm-1_per_GPa": 2.8, "kinetic_energy_and_motion": "Se 96%"}, {"frequency_cm-1": 215, "symmetry": "B2", "allowed_in": "Raman and infrared", "gruneisen_parameter": 0.57, "slope_cm-1_per_GPa": 3.1, "kinetic_energy_and_motion": "Se 100%"}, {"frequency_cm-1": 303, "symmetry": "A2", "allowed_in": "Raman", "gruneisen_parameter": 2.77, "slope_cm-1_per_GPa": 21.1, "kinetic_energy_and_motion": "Li 92%; stretches Li–Se"}, {"frequency_cm-1": 304, "symmetry": "A1", "allowed_in": "Raman and infrared", "gruneisen_parameter": 2.83, "slope_cm-1_per_GPa": 21.6, "kinetic_energy_and_motion": "Li 92%; stretches Li–Se"}, {"frequency_cm-1": 310, "symmetry": "B2", "allowed_in": "Raman and infrared", "gruneisen_parameter": 2.57, "slope_cm-1_per_GPa": 20.0, "kinetic_energy_and_motion": "Li 85%; stretches Li–Se"}, {"frequency_cm-1": 314, "symmetry": "B1", "allowed_in": "Raman and infrared", "gruneisen_parameter": 2.41, "slope_cm-1_per_GPa": 19.0, "kinetic_energy_and_motion": "Li 80%; stretches Li–Se"}, {"frequency_cm-1": 317, "symmetry": "A1", "allowed_in": "Raman and infrared", "gruneisen_parameter": 2.38, "slope_cm-1_per_GPa": 18.9, "kinetic_energy_and_motion": "Li 87%; stretches Li–Se"}, {"frequency_cm-1": 318, "symmetry": "A2", "allowed_in": "Raman", "gruneisen_parameter": 2.43, "slope_cm-1_per_GPa": 19.4, "kinetic_energy_and_motion": "Li 83%; stretches Li–Se"}, {"frequency_cm-1": 320, "symmetry": "B1", "allowed_in": "Raman and infrared", "gruneisen_parameter": 2.27, "slope_cm-1_per_GPa": 18.2, "kinetic_energy_and_motion": "Li 84%; stretches Li–Se"}, {"frequency_cm-1": 322, "symmetry": "B2", "allowed_in": "Raman and infrared", "gruneisen_parameter": 2.55, "slope_cm-1_per_GPa": 20.6, "kinetic_energy_and_motion": "Li 93%; stretches Li–Se"}, {"frequency_cm-1": 324, "symmetry": "A1", "allowed_in": "Raman and infrared", "gruneisen_parameter": 1.91, "slope_cm-1_per_GPa": 15.5, "kinetic_energy_and_motion": "Li 67%, Al 20%; stretches Li–Se"}, {"frequency_cm-1": 324, "symmetry": "B1", "allowed_in": "Raman and infrared", "gruneisen_parameter": 1.98, "slope_cm-1_per_GPa": 16.1, "kinetic_energy_and_motion": "Li 65%, Al 23%; stretches Li–Se"}, {"frequency_cm-1": 325, "symmetry": "B2", "allowed_in": "Raman and infrared", "gruneisen_parameter": 1.73, "slope_cm-1_per_GPa": 14.1, "kinetic_energy_and_motion": "Li 52%, Al 33%, Se 16%; stretches Li–Se and Al–Se"}, {"frequency_cm-1": 329, "symmetry": "A2", "allowed_in": "Raman", "gruneisen_parameter": 1.86, "slope_cm-1_per_GPa": 15.4, "kinetic_energy_and_motion": "Li 66%, Al 22%; stretches Li–Se"}, {"frequency_cm-1": 331, "symmetry": "A1", "allowed_in": "Raman and infrared", "gruneisen_parameter": 1.14, "slope_cm-1_per_GPa": 9.5, "kinetic_energy_and_motion": "Al 60%, Se 23%, Li 17%; stretches Al–Se"}, {"frequency_cm-1": 334, "symmetry": "B1", "allowed_in": "Raman and infrared", "gruneisen_parameter": 1.31, "slope_cm-1_per_GPa": 11.0, "kinetic_energy_and_motion": "Al 47%, Li 32%, Se 20%; stretches Al–Se"}, {"frequency_cm-1": 340, "symmetry": "A2", "allowed_in": "Raman", "gruneisen_parameter": 0.92, "slope_cm-1_per_GPa": 7.9, "kinetic_energy_and_motion": "Al 72%, Se 24%; stretches Al–Se"}, {"frequency_cm-1": 342, "symmetry": "B2", "allowed_in": "Raman and infrared", "gruneisen_parameter": 1.2, "slope_cm-1_per_GPa": 10.3, "kinetic_energy_and_motion": "Al 55%, Li 29%, Se 16%; stretches Al–Se"}, {"frequency_cm-1": 344, "symmetry": "A1", "allowed_in": "Raman and infrared", "gruneisen_parameter": 1.0, "slope_cm-1_per_GPa": 8.6, "kinetic_energy_and_motion": "Al 69%, Se 21%; stretches Al–Se"}, {"frequency_cm-1": 364, "symmetry": "B2", "allowed_in": "Raman and infrared", "gruneisen_parameter": 0.82, "slope_cm-1_per_GPa": 7.5, "kinetic_energy_and_motion": "Al 75%, Li 19%; stretches Al–Se"}, {"frequency_cm-1": 368, "symmetry": "A1", "allowed_in": "Raman and infrared", "gruneisen_parameter": 0.69, "slope_cm-1_per_GPa": 6.4, "kinetic_energy_and_motion": "Al 83%; stretches Al–Se"}, {"frequency_cm-1": 375, "symmetry": "B2", "allowed_in": "Raman and infrared", "gruneisen_parameter": 0.62, "slope_cm-1_per_GPa": 5.9, "kinetic_energy_and_motion": "Al 85%; stretches Al–Se"}, {"frequency_cm-1": 379, "symmetry": "B1", "allowed_in": "Raman and infrared", "gruneisen_parameter": 0.81, "slope_cm-1_per_GPa": 7.7, "kinetic_energy_and_motion": "Al 77%; stretches Al–Se"}, {"frequency_cm-1": 380, "symmetry": "A2", "allowed_in": "Raman", "gruneisen_parameter": 0.9, "slope_cm-1_per_GPa": 8.6, "kinetic_energy_and_motion": "Al 63%, Li 29%; stretches Al–Se"}, {"frequency_cm-1": 383, "symmetry": "A2", "allowed_in": "Raman", "gruneisen_parameter": 0.65, "slope_cm-1_per_GPa": 6.2, "kinetic_energy_and_motion": "Al 82%; stretches Al–Se"}, {"frequency_cm-1": 388, "symmetry": "B1", "allowed_in": "Raman and infrared", "gruneisen_parameter": 0.63, "slope_cm-1_per_GPa": 6.1, "kinetic_energy_and_motion": "Al 80%; stretches Al–Se"}], "bulk_modulus_GPa": 40, "percent_change_of_axes_for_1_percent_of_volume": {"a": 0.29, "b": 0.4, "c": 0.31}}, "ground_state": {"method": "r²SCAN", "program": "dft", "energy_above_hull_meV_per_atom": 0, "magnetic_order": "none"}, "notes_on_the_results": {"notes": ["A separate calculation of its harmonic spectrum, by frozen waves, found no imaginary mode at its own wavevectors."]}, "run_times": {"this_property": ["r²SCAN relaxation in a fixed cell, 6 runs (16 atoms, 96 k-points): from 12 s (1 step) to 27 s (4 steps) on 16 vCPUs (AMD EPYC), summing to 2.2 min.", "r²SCAN DFPT Γ-point phonons with their ground state, 3 runs (16 atoms, 36 k-points): 43 to 59 s each on 16 vCPUs (Intel Xeon), summing to 2.5 min.", "Together these used 74 vCPU-minutes."]}}